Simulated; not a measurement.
{"material": "TiCu on β-Ga₂O₃(100)", "family": "contacts to zinc oxide and gallium oxide", "design": {"semiconductor": "beta-Ga2O3", "face": "(100)", "contact": "TiCu"}, "name": "TiCu on β-Ga₂O₃(100)", "semiconductor": "beta-Ga2O3", "semiconductor_face": "(100)", "contact": "TiCu", "contact_structure": "relaxed from COD 1524654", "contact_space_group": "P4/nmm", "spin": "none, so any magnetic order is left out", "terminating_element": null, "segregated_element": null, "method": "Periodic cells of alternating semiconductor and contact, each with two interfaces and its own orientation of the contact, which takes the strain. The learned potential PET-MAD chose each cell's endings and arrangement. The DFT code then relaxed all but the semiconductor's middle in r²SCAN (PAW, 480 eV). A barrier joins r²SCAN's Fermi level to the bulk's HSE06 band edges through the electrostatic potential in that middle. It and the interface energy are means of the cell's two interfaces. The interface energy is against the bulk semiconductor and the strained contact, whose strain energy is the learned potential's, at the chemical potentials given, which are in the middle of any range that is left free, and against the pure element for any added atoms. That with no reservoir has each cell at the potentials that favour it least, of those that the two crystals allow. A relaxation has settled once its forces are under 0.12 eV/Å and the next step promises under 0.03 eV, or once they are under 0.35 eV/Å and two steps have gained under 0.03 eV.", "check_against_measurements": {"summary": "This method failed its comparison with measurements on such contacts. Against published electron barriers of 28 contacts on ZnO and β-Ga₂O₃, it was 0.57 eV off (root mean square), and 0.28 eV too low on average. The difference between two contacts was 0.75 eV off, which is worse than the 0.25 eV of predicting none, as it makes barriers vary with the metal far more than measured ones do. Compounds and interface energies are unchecked. That comparison came before the search was made to favour stoichiometric faces, and a rerun of most of its cases was still worse than predicting none. The calculated gaps of ZnO and β-Ga₂O₃ are only 2.50 and 4.19 eV, against a measured 3.35 (as quoted in Allen's thesis, University of Canterbury, 2008) and 4.88 (as quoted by Mock et al., Physical Review B 96, 245205, 2017), so hole barriers are probably too low. So these values are this method's, and aren't known to be a real contact's.", "properties": {}}, "notes": ["every interface is clean and at 0 K; the search lets the outer 3 to 4 Å of each crystal mix, which for a reactive metal can take up most or all of the contact, as that may be only 11 Å thick", "the search is short and can miss the lowest arrangement, and the barriers have no image lowering or band bending", "the k-mesh is shifted to leave out the zone's centre, so states at a band's very edge aren't sampled; a negative barrier means that the Fermi level lies in the band, and its size is rough", "in choosing the cells, any more or less O than a stoichiometric face has was priced at whichever end of the semiconductor's range of chemical potentials favours it least"], "caution": "Some of these results are doubtful; see the notes after them.", "electron_barrier_eV": -0.03, "hole_barrier_eV": 4.22, "hse06_band_gap_eV": 4.19, "interface_energy_J_per_m2": -2.15, "interface_energy_with_no_reservoir_J_per_m2": -1.62, "values_are": "means over the cells", "cells_without_a_result": 0, "barrier_standard_error_eV": 0.27, "barrier_standard_error_is": "from the 0.27 eV by which such a contact's cells usually scatter", "chemical_potentials_against_the_elements_eV": {"Ga": -2.61, "O": -1.74, "Ti": -0.15, "Cu": -0.15}, "cells": [{"contact_face": "(100)", "contact_strains_percent": [-1.0, -2.0], "area_angstrom2": 35.3, "formula": "Cu17Ga36O55Ti21", "electron_barrier_eV": -0.03, "hole_barrier_eV": 4.22, "interface_energy_J_per_m2": -2.15, "rough_electron_barriers_at_the_semiconductors_upper_and_lower_faces_from_the_field_in_its_middle_eV": [-0.24, 0.18], "k_mesh": [6, 4, 1], "largest_force_eV_per_angstrom": 0.062, "relaxation_settled": true, "thickest_mixed_layer_angstrom": 2.0, "contact_atoms": 38, "contact_atoms_over_3.6_angstrom_from_the_semiconductors": 16, "structure_from_the_learned_potential": {"lattice_angstrom": [[0.0, 5.808, 0.0], [-6.077, 0.0, 0.0], [1.458, 1.277, 42.766]], "species": ["Ti", "Ti", "Cu", "Cu", "Ti", "Ti", "Cu", "Cu", "Ga", "Cu", "Ga", "Ti", "Ti", "Ti", "O", "O", "O", "O", "O", "O", "O", "Ga", "Ga", "Ga", "Ga", "O", "O", "O", "O", "Ga", "Ga", "Ga", "Ga", "O", "O", "O", "O", "O", "O", "O", "O", "Ga", "Ga", "Ga", "Ga", "O", "O", "O", "O", "Ga", "Ga", "Ga", "Ga", "O", "O", "O", "O", "O", "O", "O", "O", "Ga", "Ga", "Ga", "Ga", "O", "O", "O", "O", "Ga", "Ga", "Ga", "Ga", "O", "O", "O", "O", "O", "O", "O", "O", "Ga", "Ga", "Ga", "Ga", "O", "O", "O", "O", "Ga", "Ga", "Ga", "Ga", "O", "O", "O", "O", "O", "O", "O", "O", "Ti", "Ti", "Ti", "Ti", "Ga", "Cu", "Ga", "Cu", "Ti", "Cu", "Ti", "Cu", "Cu", "Cu", "Ti", "Ti", "Ti", "Ti", "Cu", "Cu", "Ti", "Ti", "Cu", "Cu", "Ti", "Ti", "Cu", "Cu"], "cartesian_positions_angstrom": [[-2.973, 3.054, -18.027], [-5.987, 3.015, -18.014], [-5.938, 5.675, -18.024], [-3.012, 5.642, -17.972], [-1.468, 1.263, -16.503], [-4.459, 1.294, -16.465], [-1.273, 4.483, -16.298], [-4.666, 4.454, -16.13], [-2.9, 3.03, -15.267], [-0.004, 2.634, -14.94], [-6.032, 0.116, -14.559], [-1.546, 4.316, -13.262], [-4.387, 4.295, -13.194], [-1.896, 1.371, -13.207], [-3.0, 5.698, -12.98], [-0.018, 3.136, -12.912], [-3.027, 2.923, -12.692], [-1.49, 1.537, -11.123], [-4.57, 4.3, -11.061], [-1.497, 4.214, -11.043], [-4.576, 1.667, -10.895], [-6.058, 2.883, -10.855], [-3.074, 2.881, -10.76], [-1.503, -0.019, -10.042], [-4.56, 0.055, -10.023], [-3.02, 0.042, -9.032], [-0.007, 0.037, -9.009], [-0.022, 2.92, -8.931], [-3.022, 2.919, -8.894], [-4.574, 2.924, -7.865], [-1.507, 2.933, -7.826], [-3.038, 5.749, -7.046], [-6.075, 5.749, -7.04], [-4.556, 4.542, -7.025], [-1.518, 4.547, -6.991], [-4.557, 1.337, -6.919], [-1.517, 1.338, -6.9], [-3.043, 0.152, -5.077], [0.005, 0.152, -5.074], [-3.038, 2.77, -4.931], [0.0, 2.77, -4.931], [-1.519, 1.561, -4.864], [-4.557, 1.561, -4.864], [-3.038, 4.38, -4.054], [0.0, 4.38, -4.054], [-1.519, 4.423, -3.02], [-4.557, 4.423, -3.02], [-1.519, 1.426, -2.931], [-4.557, 1.426, -2.931], [0.0, 1.469, -1.897], [-3.038, 1.469, -1.897], [-1.519, 4.288, -1.087], [-4.557, 4.288, -1.087], [0.0, 3.079, -1.02], [-3.038, 3.079, -1.02], [0.0, 5.69, -0.913], [-3.038, 5.69, -0.913], [-1.519, 4.504, 0.913], [-4.557, 4.504, 0.913], [-1.519, 1.308, 1.02], [-4.557, 1.308, 1.02], [0.0, 0.099, 1.087], [-3.038, 0.099, 1.087], [-1.519, 2.918, 1.897], [-4.557, 2.918, 1.897], [0.0, 2.961, 2.931], [-3.038, 2.961, 2.931], [0.0, 5.772, 3.02], [-3.038, 5.772, 3.02], [-4.557, 0.006, 4.054], [-1.519, 0.006, 4.054], [0.0, 2.826, 4.864], [-3.038, 2.826, 4.864], [-4.557, 1.616, 4.931], [-1.519, 1.616, 4.931], [-4.557, 4.237, 5.086], [-1.519, 4.237, 5.086], [-3.038, 3.044, 6.918], [0.0, 3.043, 6.918], [-3.039, 5.644, 7.034], [-0.001, 5.644, 7.033], [-4.558, 4.439, 7.049], [-1.52, 4.439, 7.049], [0.001, 1.457, 7.857], [-3.038, 1.457, 7.857], [-1.519, 1.477, 8.933], [-4.557, 1.477, 8.933], [-4.558, 4.328, 9.031], [-1.519, 4.327, 9.031], [-3.038, 4.357, 10.044], [-6.076, 4.357, 10.045], [-1.519, 1.459, 10.815], [-4.558, 1.458, 10.815], [-3.039, 0.122, 11.058], [-6.076, 0.122, 11.059], [-3.039, 2.786, 11.068], [-0.0, 2.786, 11.069], [-1.52, 1.464, 12.772], [-4.558, 1.463, 12.776], [-4.557, 4.322, 12.98], [-1.517, 4.324, 12.983], [-3.039, 2.93, 13.242], [-6.072, 2.931, 13.242], [-3.035, 5.728, 13.241], [-6.07, 5.729, 13.244], [-1.499, 1.104, 15.273], [-1.514, 4.222, 15.282], [-4.533, 1.081, 15.299], [-4.52, 4.249, 15.308], [-6.06, 2.723, 16.769], [-0.006, 5.556, 16.771], [-3.018, 2.719, 16.778], [-2.988, 5.568, 16.789], [-4.542, 1.191, 18.24], [-1.492, 1.198, 18.265], [-4.536, 4.289, 18.447], [-1.498, 4.285, 18.468], [-3.022, 2.558, 19.967], [-6.052, 2.56, 19.962], [-3.028, 5.751, 19.966], [-6.041, 5.75, 19.955], [-4.544, 4.286, 21.559], [-1.49, 4.289, 21.55], [-4.548, 1.182, 21.594], [-1.484, 1.174, 21.578], [-3.01, 2.594, 23.158], [-6.062, 2.587, 23.178], [-3.018, 5.698, 23.116], [-6.053, 5.711, 23.173]]}, "structure_relaxed_in_r2scan": {"lattice_angstrom": [[0.0, 5.808, 0.0], [-6.077, 0.0, 0.0], [1.454, 1.274, 42.578]], "species": ["Ti", "Ti", "Cu", "Cu", "Ti", "Ti", "Cu", "Cu", "Ga", "Cu", "Ga", "Ti", "Ti", "Ti", "O", "O", "O", "O", "O", "O", "O", "Ga", "Ga", "Ga", "Ga", "O", "O", "O", "O", "Ga", "Ga", "Ga", "Ga", "O", "O", "O", "O", "O", "O", "O", "O", "Ga", "Ga", "Ga", "Ga", "O", "O", "O", "O", "Ga", "Ga", "Ga", "Ga", "O", "O", "O", "O", "O", "O", "O", "O", "Ga", "Ga", "Ga", "Ga", "O", "O", "O", "O", "Ga", "Ga", "Ga", "Ga", "O", "O", "O", "O", "O", "O", "O", "O", "Ga", "Ga", "Ga", "Ga", "O", "O", "O", "O", "Ga", "Ga", "Ga", "Ga", "O", "O", "O", "O", "O", "O", "O", "O", "Ti", "Ti", "Ti", "Ti", "Ga", "Cu", "Ga", "Cu", "Ti", "Cu", "Ti", "Cu", "Cu", "Cu", "Ti", "Ti", "Ti", "Ti", "Cu", "Cu", "Ti", "Ti", "Cu", "Cu", "Ti", "Ti", "Cu", "Cu"], "cartesian_positions_angstrom": [[-2.956, 3.087, -17.998], [-5.988, 3.041, -17.971], [-5.998, 5.736, -17.971], [-2.953, 5.676, -17.905], [-1.474, 1.335, -16.414], [-4.422, 1.31, -16.436], [-1.299, 4.502, -16.232], [-4.668, 4.509, -16.174], [-2.969, 3.096, -15.193], [0.118, 2.722, -14.962], [-6.023, 0.137, -14.574], [-1.565, 4.339, -13.238], [-4.4, 4.342, -13.158], [-1.878, 1.391, -13.248], [-3.003, 5.713, -12.979], [-0.045, 3.133, -12.874], [-3.005, 2.947, -12.641], [-1.5, 1.562, -11.044], [-4.566, 4.295, -11.008], [-1.498, 4.231, -10.978], [-4.582, 1.673, -10.822], [-6.065, 2.891, -10.877], [-3.062, 2.877, -10.744], [-1.507, 0.001, -10.022], [-4.565, 0.051, -10.0], [-3.025, 0.045, -8.978], [-0.01, 0.039, -8.957], [-0.019, 2.929, -8.897], [-3.024, 2.927, -8.851], [-4.576, 2.932, -7.86], [-1.504, 2.944, -7.821], [-3.036, 5.745, -7.04], [-6.074, 5.746, -7.031], [-4.555, 4.535, -6.963], [-1.516, 4.543, -6.929], [-4.557, 1.344, -6.876], [-1.515, 1.346, -6.863], [-3.043, 0.162, -5.034], [0.005, 0.163, -5.03], [-3.038, 2.77, -4.931], [0.0, 2.77, -4.931], [-1.519, 1.561, -4.864], [-4.557, 1.561, -4.864], [-3.038, 4.38, -4.054], [0.0, 4.38, -4.054], [-1.519, 4.423, -3.02], [-4.557, 4.423, -3.02], [-1.519, 1.426, -2.931], [-4.557, 1.426, -2.931], [0.0, 1.469, -1.897], [-3.038, 1.469, -1.897], [-1.519, 4.288, -1.087], [-4.557, 4.288, -1.087], [0.0, 3.079, -1.02], [-3.038, 3.079, -1.02], [0.0, 5.69, -0.913], [-3.038, 5.69, -0.913], [-1.519, 4.504, 0.913], [-4.557, 4.504, 0.913], [-1.519, 1.308, 1.02], [-4.557, 1.308, 1.02], [0.0, 0.099, 1.087], [-3.038, 0.099, 1.087], [-1.519, 2.918, 1.897], [-4.557, 2.918, 1.897], [0.0, 2.961, 2.931], [-3.038, 2.961, 2.931], [0.0, 5.772, 3.02], [-3.038, 5.772, 3.02], [-4.557, 0.006, 4.054], [-1.519, 0.006, 4.054], [0.0, 2.826, 4.864], [-3.038, 2.826, 4.864], [-4.557, 1.616, 4.931], [-1.519, 1.616, 4.931], [-4.557, 4.225, 5.039], [-1.519, 4.225, 5.039], [-3.038, 3.041, 6.872], [-0.0, 3.041, 6.871], [-3.038, 5.65, 6.955], [0.0, 5.65, 6.955], [-4.557, 4.444, 7.04], [-1.519, 4.444, 7.04], [0.0, 1.448, 7.83], [-3.038, 1.448, 7.83], [-1.519, 1.467, 8.871], [-4.557, 1.467, 8.872], [-4.557, 4.337, 8.98], [-1.519, 4.337, 8.98], [-3.038, 4.351, 10.029], [-6.076, 4.352, 10.03], [-1.517, 1.468, 10.785], [-4.558, 1.468, 10.785], [-3.038, 0.13, 10.986], [-6.076, 0.13, 10.988], [-3.038, 2.763, 10.974], [0.001, 2.763, 10.972], [-1.518, 1.459, 12.718], [-4.558, 1.458, 12.718], [-4.558, 4.298, 12.782], [-1.516, 4.299, 12.783], [-3.038, 2.94, 13.272], [-6.075, 2.945, 13.276], [-3.035, 5.73, 13.198], [-6.074, 5.729, 13.208], [-1.52, 1.137, 15.223], [-1.545, 4.362, 15.255], [-4.535, 1.134, 15.227], [-4.508, 4.37, 15.256], [-6.064, 2.825, 16.677], [0.007, 5.665, 16.731], [-3.029, 2.814, 16.706], [-3.021, 5.689, 16.78], [-4.567, 1.27, 18.198], [-1.486, 1.273, 18.203], [-4.551, 4.348, 18.4], [-1.502, 4.347, 18.408], [-3.029, 2.612, 19.889], [-6.063, 2.614, 19.898], [-3.031, 5.804, 19.872], [-6.058, 5.801, 19.891], [-4.544, 4.343, 21.45], [-1.508, 4.344, 21.455], [-4.541, 1.224, 21.493], [-1.508, 1.211, 21.486], [-3.01, 2.633, 23.028], [-6.076, 2.631, 23.032], [-3.04, 5.741, 23.028], [-6.045, 5.74, 23.03]]}}], "notes_on_the_results": {"notes": ["in cell 1 one or more of the contact's atoms have at least four O neighbours, as in their oxide, which the mixed layer's thickness can miss; the barrier is that of this reacted interface", "at electron barriers under 0.31 eV the Fermi level is inside r²SCAN's own conduction band, whose electrons may hold the barrier up", "in its cell the two crystals have mixed, so the interface isn't abrupt: the barrier there is that of the mixed layer found, and not of the contact's own crystal and face, and the interface energy includes the heat of that reaction, as far as this thin cell and short search let it go", "the search could add or remove atoms at the chemical potentials given, as if from a reservoir, and the interface energy includes what that gained; had the two crystals been their only source, with pure elements left over, the same cells would give −1.62 J/m², or less if those elements reacted in turn", "the valence edge is the highest level on the k-mesh, without spin–orbit coupling, so the gap and the hole barrier may be a little over this method's converged values"]}, "run_times": ["structure search with the learned potential PET-MAD, 3 runs (117 to 129 atoms): 424 to 540 s each on 16 vCPUs (AMD EPYC, Intel Xeon).", "r²SCAN relaxation (129 atoms): 293 s on 16 vCPUs (AMD EPYC).", "r²SCAN single point (129 atoms): 834 s on 16 vCPUs (Intel Xeon)."]}